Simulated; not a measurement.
{"formula": "Co2NiIr", "space_group": "I-4m2", "property": "electric field gradients and quadrupole couplings", "method": {"name": "r²SCAN", "program": "our DFT code", "known_error": "These runs use our DFT code's usual PAW data, as the ground state did."}, "notes": ["The gradients are for atoms at rest. Vzz is the tensor's principal value of largest size. A coupling is the size of eQVzz/h, for the isotope's tabulated quadrupole moment Q (Stone, IAEA, INDC(NDS)-0833, 2021). A site's number counts its element's sites in the structure's order.", "Spin–orbit coupling is left out, which can move the gradients at and beside Ir. In our tests it moved some heavy elements' by next to nothing, and Bi's in Bi₂Se₃ by over half.", "The gradients are those of the magnetic state, whose order, uneven filling of the orbitals or slight distortion can give a site a gradient or an asymmetry that the structure's symmetry forbids. Where it makes a site's atoms differ, the largest is given. An NQR line leaves out the hyperfine field of that order, which would split it.", "The remaining notes are on the crystal's structure and ground state.", "r²SCAN puts the magnetic metals Cr, Fe and Co too low in energy beside many of their compounds, so one that has been made can seem unstable, most of all where that element is among its competing phases.", "The magnetic orders were compared without spin–orbit coupling, which is strong on Ir, and can change which is lowest.", "r²SCAN can give a metal moments that are too large, or that the real one lacks, and can choose the wrong order."], "caution": "Some of these results are doubtful; see the notes after them.", "values": {"sites": {"Co1": {"Vzz_1e21_V_per_m2": 2.1, "asymmetry": 0.0, "isotope": "59Co", "quadrupole_coupling_size_MHz": 21.3, "highest_NQR_line_MHz": 4.57}, "Co2": {"Vzz_1e21_V_per_m2": -1.31, "asymmetry": 0.0, "isotope": "59Co", "quadrupole_coupling_size_MHz": 13.3, "highest_NQR_line_MHz": 2.84}, "Ni": {"Vzz_1e21_V_per_m2": 0.26, "asymmetry": 0.0, "isotope": "61Ni", "quadrupole_coupling_size_MHz": 1.0, "highest_NQR_line_MHz": 0.5}, "Ir": {"Vzz_1e21_V_per_m2": -0.48, "asymmetry": 0.0, "Vzz_axis": "along c", "isotope": "191Ir", "quadrupole_coupling_size_MHz": 9.4, "highest_NQR_line_MHz": 4.7}}}, "structure": {"cell": {"a": 3.642, "c": 7.14}, "sites": [["Co", "2a", 0, 0, 0], ["Co", "2c", 0, 0.5, 0.25], ["Ni", "2b", 0, 0, 0.5], ["Ir", "2d", 0, 0.5, 0.75]], "relaxed_in": "r²SCAN", "starting_structure": "a calculated one from the Alexandria database"}, "ground_state": {"method": "r²SCAN", "program": "our DFT code", "energy_above_hull_meV_per_atom": 13, "magnetic_order": "ferromagnetic"}, "notes_on_the_results": {"notes": ["By Löwdin's projections in our DFT code, Ir's d orbitals hold 8.13 electrons, and dxy + dx²−y² − (dxz + dyz)/2 − dz² is −0.03, with z along the axis of Vzz. These counts move charge from anions to cations, so they compare only between sites with like neighbours, and to about 0.03 electron. A positive imbalance makes Vzz more positive, but uneven p orbitals, which aren't counted, often outweigh it.", "The gradient at Ir is less sure than the known error says.", "The gradient at Ni is less sure than the known error says. In our repeats of gradients over 0.3 × 10²¹ V/m² that passed our other checks, our DFT code's and VASP's sizes differed by over a quarter at 17 of 48 sites of Ni, against 4% of the sites of most other elements.", "At Co1, Co2 and Ni, a coarser mesh of k-points may change the gradient by up to a quarter, or by 0.04 × 10²¹ V/m² where it is small."]}, "run_times": {"this_property": ["Our DFT code, r²SCAN single point with electric field gradients (4 atoms, 21,296 k-points, spin-polarised): 95 s on 16 vCPUs (Intel Xeon).", "Our DFT code, r²SCAN single point with electric field gradients on a coarser k-mesh as a check (4 atoms, 8,192 k-points, spin-polarised): 2.8 min on 4 vCPUs (Intel Xeon).", "Our DFT code, r²SCAN single point (4 atoms, 4,500 k-points, spin-polarised): 3.0 min on 4 vCPUs (Intel Xeon).", "Together these used 48 vCPU-minutes."]}}